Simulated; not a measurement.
{"formula": "Ni4Nb2O9", "space_group": "Pbcn", "property": "phonon spectrum", "method": {"name": "harmonic phonons by finite displacements in r²SCAN+U", "program": "The DFT code for the forces and phonopy 4.13 for the interpolation, with our own scripts for the force constants and sums", "known_error": "In our tests of r²SCAN on magnetic insulators, mostly with a U, the highest optical frequency at Γ, without any longitudinal shift, was typically 1% from the measured one and at worst 35% (17 crystals), and the entropy, which lacks the spins' part, up to 22% too low (4)."}, "notes": ["The force constants are from frozen waves at 8 distinct wavevectors, on a superlattice that is at least 10 Å across.", "The LO–TO splitting is from Born charges and ε∞ found by perturbation theory with PBEsol+U, on the crystal as relaxed in PBEsol+U, with a U of 6.2 eV on Ni, so the longitudinal modes and the highest frequency are less sure than the rest.", "The optical frequencies at Γ are without the shift of the longitudinal modes.", "The sums over the modes are given whether or not the crystal survives to each temperature, and leave out anharmonicity, thermal expansion and the spins' part.", "The forces are those of its calculated ferrimagnetic order at 0 K.", "An instability between the calculated wavevectors could be missed, as could a weak one to a uniform strain.", "The Debye temperature is that of a Debye spectrum with the same mean frequency, and can lie far from the usual one, which rests on the sound waves.", "The dispersion's lines are in the reciprocal axes of the conventional cell, and run from Γ up to the wave that doubles the primitive cell. A point with * is interpolated, which is least sure for the lowest branches, and can make a real mode imaginary. At ζ = 0 the longitudinal modes have their shift for that direction. Only the lowest and the highest modes are listed, and … stands for the rest.", "Wavevectors q are in the reciprocal axes of the conventional cell.", "The remaining notes are on the crystal's structure and ground state.", "In our tests on oxides of divalent Mn or Ni, the gap in r²SCAN with a U was mostly too narrow, by up to 1.8 eV.", "r²SCAN+U can choose the wrong magnetic order, or give one to a crystal that really has none."], "values": {"has_imaginary_modes": false, "highest_frequency_cm-1": 865, "optical_frequencies_at_gamma_cm-1": [72, 80, 83, 84, 107, 114, 125, 125, 126, 129, 136, 136, 137, 139, 140, 146, 148, 150, 151, 153, 154, 159, 159, 161, 162, 162, 169, 169, 173, 180, 182, 184, 190, 191, 198, 203, 205, 209, 212, 212, 212, 215, 215, 217, 218, 219, 221, 224, 224, 234, 234, 237, 239, 245, 246, 249, 257, 258, 259, 263, 267, 269, 270, 270, 271, 271, 277, 278, 284, 288, 289, 294, 294, 296, 299, 300, 302, 302, 305, 307, 308, 312, 318, 320, 322, 324, 327, 328, 331, 337, 339, 341, 342, 343, 347, 355, 357, 358, 363, 365, 372, 372, 377, 378, 385, 390, 391, 394, 394, 396, 396, 401, 402, 405, 405, 407, 410, 410, 416, 417, 420, 421, 424, 424, 427, 443, 447, 450, 450, 451, 451, 454, 455, 463, 464, 465, 468, 479, 485, 498, 501, 518, 521, 526, 528, 532, 534, 562, 562, 567, 567, 567, 580, 589, 602, 625, 639, 640, 641, 650, 656, 661, 667, 679, 683, 697, 700, 717, 740, 786, 786, 811, 811, 822, 827, 828, 855], "highest_longitudinal_frequency_at_gamma_cm-1": 865, "frequencies_at_zone_boundary_cm-1": {"q = (0, 0, 1/2)": [39, 39, 42, 42, 80, 80, 109, 109, 112, 112, 121, 121, 130, 130, 130, 130, 132, 132, 148, 148, 152, 152, 157, 157, 158, 158, 160, 160, 164, 164, 179, 179, 182, 182, 191, 191, 196, 196, 207, 207, 208, 208, 215, 215, 217, 217, 220, 220, 221, 221, 224, 224, 229, 229, 241, 241, 243, 243, 250, 250, 258, 258, 263, 263, 268, 268, 271, 271, 282, 282, 286, 286, 288, 288, 294, 294, 299, 299, 300, 300, 309, 309, 312, 312, 316, 316, 321, 321, 323, 323, 327, 327, 340, 340, 345, 345, 354, 354, 354, 354, 361, 361, 363, 363, 379, 379, 385, 385, 393, 393, 396, 396, 403, 403, 403, 403, 407, 407, 407, 407, 415, 415, 418, 418, 423, 423, 429, 429, 445, 445, 448, 448, 452, 452, 462, 462, 468, 468, 468, 468, 482, 482, 507, 507, 513, 513, 527, 527, 533, 533, 562, 562, 567, 567, 576, 576, 593, 593, 633, 633, 643, 643, 662, 662, 676, 676, 681, 681, 710, 710, 742, 742, 786, 786, 811, 811, 828, 828, 855, 855], "q = (1/2, 0, 0)": [66, 66, 70, 70, 86, 86, 92, 92, 108, 108, 117, 117, 119, 119, 132, 132, 144, 144, 147, 147, 154, 154, 161, 161, 161, 161, 171, 171, 178, 178, 182, 182, 183, 183, 186, 186, 192, 192, 196, 196, 200, 200, 205, 205, 211, 211, 218, 218, 221, 221, 224, 224, 232, 232, 236, 236, 247, 247, 253, 253, 261, 261, 261, 261, 270, 270, 271, 271, 278, 278, 284, 284, 293, 293, 296, 296, 300, 300, 301, 301, 304, 304, 315, 315, 316, 316, 319, 319, 326, 326, 327, 327, 341, 341, 344, 344, 351, 351, 353, 353, 357, 357, 358, 358, 371, 371, 372, 372, 387, 387, 396, 396, 397, 397, 401, 401, 406, 406, 410, 410, 416, 416, 419, 419, 426, 426, 429, 429, 446, 446, 449, 449, 453, 453, 464, 464, 464, 464, 474, 474, 504, 504, 504, 504, 521, 521, 541, 541, 547, 547, 551, 551, 571, 571, 576, 576, 617, 617, 621, 621, 643, 643, 649, 649, 671, 671, 680, 680, 699, 699, 723, 723, 797, 797, 819, 819, 829, 829, 844, 844], "q = (1/2, 0, 1/2)": [74, 74, 74, 74, 78, 78, 78, 78, 122, 122, 122, 122, 128, 128, 128, 128, 138, 138, 138, 138, 154, 154, 154, 154, 168, 168, 168, 168, 178, 178, 178, 178, 186, 186, 186, 186, 194, 194, 194, 194, 206, 206, 206, 206, 214, 214, 214, 214, 224, 224, 224, 224, 234, 234, 234, 234, 249, 249, 249, 249, 260, 260, 260, 260, 273, 273, 273, 273, 279, 279, 279, 279, 293, 293, 293, 293, 302, 302, 302, 302, 312, 312, 312, 312, 315, 315, 315, 315, 323, 323, 323, 323, 346, 346, 346, 346, 351, 351, 351, 351, 362, 362, 362, 362, 367, 367, 367, 367, 392, 392, 392, 392, 400, 400, 400, 400, 407, 407, 407, 407, 421, 421, 421, 421, 424, 424, 424, 424, 448, 448, 448, 448, 456, 456, 456, 456, 472, 472, 472, 472, 504, 504, 504, 504, 530, 530, 530, 530, 548, 548, 548, 548, 575, 575, 575, 575, 620, 620, 620, 620, 644, 644, 644, 644, 673, 673, 673, 673, 714, 714, 714, 714, 805, 805, 805, 805, 839, 839, 839, 839], "q = (0, 1/2, 0)": [103, 103, 107, 107, 112, 112, 116, 116, 123, 123, 127, 127, 138, 138, 141, 141, 146, 146, 149, 149, 154, 154, 155, 155, 158, 158, 159, 159, 163, 163, 171, 171, 172, 172, 174, 174, 179, 179, 198, 198, 198, 198, 206, 206, 211, 211, 216, 216, 219, 219, 226, 226, 232, 232, 239, 239, 242, 242, 245, 245, 250, 250, 259, 259, 269, 269, 276, 276, 283, 283, 284, 284, 289, 289, 290, 290, 298, 298, 298, 298, 307, 307, 312, 312, 318, 318, 319, 319, 326, 326, 328, 328, 336, 336, 342, 342, 343, 343, 352, 352, 353, 353, 360, 360, 373, 373, 373, 373, 383, 383, 392, 392, 396, 396, 401, 401, 404, 404, 407, 407, 411, 411, 414, 414, 430, 430, 435, 435, 440, 440, 448, 448, 452, 452, 461, 461, 483, 483, 483, 483, 490, 490, 492, 492, 503, 503, 517, 517, 552, 552, 559, 559, 569, 569, 577, 577, 616, 616, 633, 633, 635, 635, 640, 640, 682, 682, 694, 694, 733, 733, 754, 754, 796, 796, 800, 800, 816, 816, 821, 821], "q = (0, 1/2, 1/2)": [108, 108, 108, 108, 110, 110, 110, 110, 125, 125, 125, 125, 141, 141, 141, 141, 147, 147, 147, 147, 156, 156, 156, 156, 160, 160, 160, 160, 166, 166, 166, 166, 173, 173, 173, 173, 187, 187, 187, 187, 202, 202, 202, 202, 214, 214, 214, 214, 223, 223, 223, 223, 236, 236, 236, 236, 242, 242, 242, 242, 261, 261, 261, 261, 267, 267, 267, 267, 282, 282, 282, 282, 289, 289, 289, 289, 299, 299, 299, 299, 310, 310, 310, 310, 321, 321, 321, 321, 327, 327, 327, 327, 334, 334, 334, 334, 346, 346, 346, 346, 363, 363, 363, 363, 374, 374, 374, 374, 384, 384, 384, 384, 399, 399, 399, 399, 406, 406, 406, 406, 412, 412, 412, 412, 432, 432, 432, 432, 443, 443, 443, 443, 457, 457, 457, 457, 484, 484, 484, 484, 491, 491, 491, 491, 510, 510, 510, 510, 558, 558, 558, 558, 570, 570, 570, 570, 623, 623, 623, 623, 640, 640, 640, 640, 687, 687, 687, 687, 744, 744, 744, 744, 798, 798, 798, 798, 819, 819, 819, 819], "q = (1/2, 1/2, 0)": [109, 109, 113, 113, 116, 116, 125, 125, 128, 128, 128, 128, 133, 133, 138, 138, 138, 138, 143, 143, 153, 153, 154, 154, 160, 160, 162, 162, 163, 163, 170, 170, 178, 178, 182, 182, 188, 188, 193, 193, 199, 199, 209, 209, 209, 209, 215, 215, 217, 217, 226, 226, 226, 226, 233, 233, 243, 243, 245, 245, 253, 253, 260, 260, 261, 261, 278, 278, 279, 279, 290, 290, 291, 291, 292, 292, 295, 295, 302, 302, 304, 304, 315, 315, 316, 316, 319, 319, 320, 320, 329, 329, 337, 337, 341, 341, 352, 352, 357, 357, 358, 358, 360, 360, 363, 363, 371, 371, 373, 373, 384, 384, 393, 393, 397, 397, 398, 398, 405, 405, 414, 414, 417, 417, 434, 434, 444, 444, 448, 448, 450, 450, 452, 452, 452, 452, 473, 473, 480, 480, 497, 497, 505, 505, 509, 509, 512, 512, 555, 555, 558, 558, 572, 572, 585, 585, 603, 603, 622, 622, 641, 641, 644, 644, 681, 681, 698, 698, 729, 729, 748, 748, 795, 795, 805, 805, 817, 817, 821, 821], "q = (1/2, 1/2, 1/2)": [109, 109, 109, 109, 123, 123, 123, 123, 129, 129, 129, 129, 134, 134, 134, 134, 141, 141, 141, 141, 154, 154, 154, 154, 162, 162, 162, 162, 166, 166, 166, 166, 176, 176, 176, 176, 191, 191, 191, 191, 207, 207, 207, 207, 212, 212, 212, 212, 221, 221, 221, 221, 228, 228, 228, 228, 243, 243, 243, 243, 258, 258, 258, 258, 272, 272, 272, 272, 280, 280, 280, 280, 293, 293, 293, 293, 298, 298, 298, 298, 306, 306, 306, 306, 322, 322, 322, 322, 326, 326, 326, 326, 335, 335, 335, 335, 352, 352, 352, 352, 360, 360, 360, 360, 370, 370, 370, 370, 378, 378, 378, 378, 394, 394, 394, 394, 401, 401, 401, 401, 416, 416, 416, 416, 440, 440, 440, 440, 448, 448, 448, 448, 451, 451, 451, 451, 476, 476, 476, 476, 501, 501, 501, 501, 511, 511, 511, 511, 557, 557, 557, 557, 576, 576, 576, 576, 611, 611, 611, 611, 645, 645, 645, 645, 688, 688, 688, 688, 740, 740, 740, 740, 800, 800, 800, 800, 819, 819, 819, 819]}, "dispersion_cm-1": {"(ζ, 0, 0)": {"ζ = 0": [0, 0, 0, 72, 80, 83, 84, 107, 114, 125, 126, 126, 129, 136, 136, 137, 139, 140, "…", 822, 827, 828, 831, 855], "ζ = 1/4*": [35, 35, 62, 78, 82, 84, 88, 95, 102, 113, 120, 123, 126, 127, 136, "…", 825, 826, 831, 834, 851], "ζ = 1/2": [66, 66, 70, 70, 86, 86, 92, 92, 108, 108, 117, 117, 119, 119, 132, 132, 144, 144, 147, 147, 154, 154, 161, 161, 161, 161, 171, 171, 178, 178, "…", 723, 723, 797, 797, 819, 819, 829, 829, 844, 844]}, "(0, ζ, 0)": {"ζ = 0": [0, 0, 0, 72, 80, 83, 84, 107, 114, 125, 125, 126, 129, 136, 137, 137, 139, "…", 811, 822, 827, 828, 865], "ζ = 1/4*": [53, 58, 91, 91, 97, 109, 111, 115, 124, 125, 126, 130, 134, 138, 138, "…", 810, 810, 813, 820, 825, 845], "ζ = 1/2": [103, 103, 107, 107, 112, 112, 116, 116, 123, 123, 127, 127, 138, 138, 141, 141, 146, 146, 149, 149, 154, 154, 155, 155, 158, 158, 159, 159, 163, 163, "…", 754, 754, 796, 796, 800, 800, 816, 816, 821, 821]}, "(0, 0, ζ)": {"ζ = 0": [0, 0, 0, 73, 80, 83, 84, 107, 114, 125, 125, 126, 129, 136, 136, 137, 139, 140, "…", 811, 827, 828, 853, 855], "ζ = 1/4*": [20, 21, 41, 58, 62, 95, 99, 109, 110, 120, 124, 125, 127, 130, 132, "…", 811, 827, 828, 854, 855], "ζ = 1/2": [39, 39, 42, 42, 80, 80, 109, 109, 112, 112, 121, 121, 130, 130, 130, 130, 132, 132, 148, 148, 152, 152, 157, 157, 158, 158, 160, 160, 164, 164, "…", 742, 742, 786, 786, 811, 811, 828, 828, 855, 855]}}, "density_of_states": {"bin_width_cm-1": 50, "percent_of_modes": [0, 2, 9, 11, 10, 11, 11, 9, 9, 6, 4, 4, 4, 3, 2, 1, 3, 0]}, "mean_frequency_cm-1": 360, "mean_frequency_by_element_cm-1": {"Ni": 222, "Nb": 255, "O": 445}, "debye_temperature_of_the_mean_frequency_K": 691, "widest_gap_cm-1": 19, "branch_groups": [{"branches": 172, "range_cm-1": [0, 767], "kinetic_energy_percent": {"O": 59, "Ni": 28, "Nb": 14}}, {"branches": 8, "range_cm-1": [786, 865], "kinetic_energy_percent": {"O": 92}}], "zero_point_energy_meV_per_atom": 67.0, "vibrational_free_energy_meV_per_atom": {"50 K": 67, "100 K": 66, "200 K": 58, "298 K": 43, "600 K": -39, "1000 K": -204}, "vibrational_entropy_J_per_K_mol_atoms": {"50 K": 0.7, "100 K": 3.6, "200 K": 11.3, "298 K": 18.2, "600 K": 33.2, "1000 K": 45.3}, "isochoric_heat_capacity_J_per_K_mol_atoms": {"50 K": 2.0, "100 K": 7.1, "200 K": 15.1, "298 K": 19.1, "600 K": 23.1, "1000 K": 24.3}, "isochoric_specific_heat_at_298_K_J_per_g_K": 0.508, "mean_on_site_force_constant_N_per_m": {"Ni": 199, "Nb": 515, "O": 215}, "rms_displacement_along_one_axis_at_298_K_Å": {"Ni": 0.067, "Nb": 0.058, "O": 0.074}, "rms_displacement_along_one_axis_at_0_K_Å": {"Ni": 0.039, "Nb": 0.032, "O": 0.054}, "rms_displacement_by_axis_at_298_K_Å": {"Ni": {"a": 0.068, "b": 0.064, "c": 0.071}, "Nb": {"a": 0.059, "b": 0.061, "c": 0.054}, "O": {"a": 0.074, "b": 0.071, "c": 0.077}}}, "structure": {"cell": {"a": 8.734, "b": 5.078, "c": 14.343}, "sites": [["Ni", "8d", 0.1638, -0.004, 0.187], ["Ni", "8d", 0.1649, 0.0067, 0.502], ["Nb", "8d", 0.0303, 0.5041, 0.8551], ["O", "4c", 0, 0.785, 0.25], ["O", "8d", 0.0048, 0.1652, 0.0856], ["O", "8d", 0.1491, 0.348, 0.2512], ["O", "8d", 0.1654, 0.3338, 0.5967], ["O", "8d", 0.1698, 0.3288, 0.9274]], "relaxed_in": "r²SCAN+U (U = 2.4 eV on Ni)", "starting_structure": "a measured one from the Crystallography Open Database"}, "ground_state": {"method": "r²SCAN+U", "program": "dft", "energy_above_hull_meV_per_atom": 12, "magnetic_order": "ferrimagnetic"}, "notes_on_the_results": {"notes": ["The zone's boundary is listed only where a wave doubles the cell. The softest mode there has 42% of its kinetic energy on Ni, 34% on Nb and 24% on O, and moves the atoms mostly along b.", "The remaining notes are on the crystal's structure and ground state.", "Its opposed Ni moments are equal, as in an antiferromagnet, and it counts as ferrimagnetic only because no symmetry relates their sites."]}, "run_times": {"this_property": ["r²SCAN+U single point, 208 runs (spin-polarised): from 60 s (60 atoms, 32 k-points) to 5.0 min (120 atoms, 16 k-points) on 16 vCPUs (AMD EPYC), summing to 11 h.", "PBEsol+U single point (60 atoms, 16 k-points, spin-polarised): 1.7 min on 4 vCPUs (Intel Xeon).", "PBEsol+U single point (60 atoms, 60 k-points, spin-polarised): 51 s on 16 vCPUs (AMD EPYC).", "PBEsol+U relaxation (60 atoms, 16 k-points, spin-polarised, 5 steps): 28 s on 16 vCPUs (AMD EPYC).", "PBEsol+U single point with band energies, 2 runs (60 atoms, 60 k-points, spin-polarised): 5 s (bands at 30 k-points) and 5 s (bands at 48 k-points) on one H100 GPU.", "PBEsol+U DFPT permittivity and Born charges with their ground state (60 atoms, 30 k-points, spin-polarised): 6.9 min on one H100 GPU.", "phonopy, phonon spectrum and thermal properties from given force constants (60 atoms): 13 s on 4 vCPUs (AMD EPYC).", "phonopy, phonon density of states from given force constants (60 atoms): 5 s on 4 vCPUs (AMD EPYC).", "phonopy, phonon dispersion from given force constants (60 atoms): 3 s on 4 vCPUs (AMD EPYC).", "Together these used 183 vCPU-hours and 7.1 min of an H100."]}}